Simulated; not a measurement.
{"material": "monolayer MoSi₂N₄ on Ag(111)", "family": "contacts to monolayer semiconductors", "design": {"channel": "MoSi2N4", "contact": "Ag", "face": null}, "system": "monolayer MoSi₂N₄ on Ag(111)", "channel": "MoSi₂N₄", "contact": "Ag", "contact_structure": "fcc", "contact_face": "(111)", "method": "One unstrained sheet on a slab of the contact, relaxed in r²SCAN+rVV10 by our DFT code, with 0.1 eV of Gaussian smearing, from a structure that the learned potential PET-MAD had chosen and relaxed. The free sheet's HSE06 band edges, with spin–orbit shifts from r²SCAN in VASP, are placed by the electrostatic potential at the sheet's innermost atoms. The values are the cells' weighted mean.", "check_against_measurements": {"summary": "Against published spectra of 18 monolayers on clean conductors (such as those of Bruix et al.), hole barriers were 0.20 eV off (root mean square, and 0.64 at worst), and the change from one channel to another 0.13 eV off, while three monolayer transistors' electron barriers (Xing et al. and Liu et al.) were 0.16 to 0.63 eV under the calculated ones. The change from one contact to another is much less sure: in those spectra it was 0.23 eV off, no better than predicting no change (0.20), and in devices, mostly of thicker flakes that were calculated as one sheet, it was 0.34 eV off against 0.42, a gain that rests on one laboratory's series, with only 5 of 14 large calculated changes measured at half their size or more. One more measured contact gave no result, as its relaxation didn't settle. A later comparison, with one spectrum each of MoSSe, WSSe, PtTe₂, phosphorene, arsenene and PbI₂ (such as that of Sakano et al.), was worse: their hole barriers were 0.38 eV off (0.73 for phosphorene), and a change of channel 0.41 eV, against 0.73 for predicting none. Beyond those, only the dichalcogenides of Mo and W, PtSe₂, InSe and GaSe were compared. The other properties, the metallic compounds and most of the other contacts weren't.", "properties": {"electron barrier": {"bar": "missed, with an error of 0.23 eV in a change of contact in spectra, against 0.20 for predicting no change, though it met the bar in devices and, over all the spectra, for a change of channel", "least_change_taken_as_resolved": "0.45 eV"}, "hole barrier": {"bar": "missed, with an error of 0.23 eV in a change of contact in spectra, against 0.20 for predicting no change, though it met the bar in devices and, over all the spectra, for a change of channel", "least_change_taken_as_resolved": "0.45 eV"}}, "failed": {"a barrier's change between two contacts, against spectra": "an error in a change of 0.23 eV, against a bar of 0.40 and 0.20 for predicting no change, though it beat that against devices"}}, "limits": "This is an ideal, clean and static contact to an undoped sheet, unlike a metal that is evaporated straight onto one. The free sheet's edges are moved rigidly, which leaves out the contact's screening of the gap and the mixing of their states. Barriers read from transistors can be far lower. Only pure Fe, Co and Ni have spin, and no charge density wave is looked for. The sheet can shift one thin slab's work function by up to about 0.3 eV.", "definitions": "The electron barrier is the sheet's conduction edge less the Fermi level, and the hole barrier the Fermi level less its valence edge. The spacing is between the two facing planes of atoms. The work of separation parts the two without letting either relax.", "free_sheet": {"structure": "MoSi₂N₄ type (α₁)", "lattice_A": [2.889, 2.889], "ionisation_energy_eV": 5.873, "electron_affinity_eV": 3.496}, "values": {"electron_barrier_eV": 0.088, "hole_barrier_eV": 2.289, "work_function_of_slab_underside_eV": 4.562, "vacuum_level_change_on_adding_sheet_eV": -0.985, "rigid_work_of_separation_J_per_m2": 0.46, "spacing_between_outer_planes_A": 3.04}, "cells": [{"contact_thickness": "4 planes", "contact_strains": [0.0024, 0.0024], "area_A2": 7.23, "weight": 0.5, "values": {"electron_barrier_eV": 0.063, "hole_barrier_eV": 2.314, "work_function_of_slab_underside_eV": 4.577, "vacuum_level_change_on_adding_sheet_eV": -1.029, "rigid_work_of_separation_J_per_m2": 0.466, "spacing_between_outer_planes_A": 2.989}, "largest_force_eV_per_A": 0.017, "structure_from_learned_potential": {"cell_A": [[2.889, 0.0, 0.0], [-1.445, 2.502, 0.0], [0.0, 0.0, 30.748]], "symbols": ["Mo", "N", "Si", "N", "N", "Si", "N", "Ag", "Ag", "Ag", "Ag"], "positions_A": [[-0.006, 1.658, 20.249], [-0.006, 3.327, 21.508], [-0.006, 3.326, 23.244], [1.439, 2.493, 23.748], [-0.006, 3.328, 18.98], [-0.004, 3.327, 17.274], [1.441, 2.493, 16.743], [-0.004, 0.0, 14.063], [0.0, 1.668, 11.746], [1.445, 0.834, 9.38], [2.889, 0.0, 7.0]]}, "structure_after_dft": {"cell_A": [[2.889, 0.0, 0.0], [-1.445, 2.502, 0.0], [0.0, 0.0, 30.748]], "symbols": ["Mo", "N", "Si", "N", "N", "Si", "N", "Ag", "Ag", "Ag", "Ag"], "positions_A": [[-0.011, 1.654, 20.333], [-0.011, 3.322, 21.577], [-0.012, 3.322, 23.312], [1.433, 2.488, 23.808], [-0.011, 3.322, 19.088], [-0.011, 3.322, 17.358], [1.434, 2.488, 16.86], [-0.002, -0.002, 13.87], [0.0, 1.668, 11.556], [1.445, 0.834, 9.252], [2.889, 0.0, 6.916]]}}, {"contact_thickness": "5 planes", "contact_strains": [0.0024, 0.0024], "area_A2": 7.23, "weight": 0.5, "values": {"electron_barrier_eV": 0.113, "hole_barrier_eV": 2.264, "work_function_of_slab_underside_eV": 4.547, "vacuum_level_change_on_adding_sheet_eV": -0.942, "rigid_work_of_separation_J_per_m2": 0.455, "spacing_between_outer_planes_A": 3.091}, "largest_force_eV_per_A": 0.003, "structure_from_learned_potential": {"cell_A": [[2.889, 0.0, 0.0], [-1.445, 2.502, 0.0], [0.0, 0.0, 33.139]], "symbols": ["Mo", "N", "Si", "N", "N", "Si", "N", "Ag", "Ag", "Ag", "Ag", "Ag"], "positions_A": [[-0.002, 1.656, 22.641], [-0.004, 3.324, 23.899], [-0.002, 3.322, 25.635], [1.443, 2.488, 26.139], [-0.003, 3.326, 21.372], [0.0, 3.324, 19.665], [1.445, 2.49, 19.134], [-0.001, -0.001, 16.453], [0.0, 1.668, 14.132], [1.445, 0.834, 11.761], [2.889, 0.0, 9.382], [0.0, 1.668, 7.0]]}, "structure_after_dft": {"cell_A": [[2.889, 0.0, 0.0], [-1.445, 2.502, 0.0], [0.0, 0.0, 33.139]], "symbols": ["Mo", "N", "Si", "N", "N", "Si", "N", "Ag", "Ag", "Ag", "Ag", "Ag"], "positions_A": [[-0.009, 1.652, 22.778], [-0.009, 3.321, 24.022], [-0.009, 3.32, 25.757], [1.436, 2.486, 26.254], [-0.009, 3.32, 21.532], [-0.009, 3.321, 19.799], [1.436, 2.487, 19.307], [-0.001, -0.002, 16.215], [0.0, 1.668, 13.862], [1.445, 0.834, 11.535], [2.889, 0.0, 9.2], [0.0, 1.668, 6.835]]}}], "notes_on_the_results": {"notes": ["in the slab's own method the sheet's conduction edge lies at +0.02 eV from the Fermi level, so with 0.1 eV of smearing electrons enter that band and hold the Fermi level there; the electron barrier uses HSE06's edge with its spin–orbit shift, which lies at +0.07 eV from that one"]}, "run_times": ["starting structure from the learned potential PET-MAD, 2 runs (11 to 12 atoms): 24 to 33 s each on 16 vCPUs (AMD EPYC).", "r²SCAN+rVV10 relaxation in our DFT code, 2 runs (11 to 12 atoms): 46 to 50 s each on 16 vCPUs (AMD EPYC).", "r²SCAN+rVV10 single point in our DFT code, 2 runs (11 to 12 atoms): 31 to 46 s each on 16 vCPUs (Intel Xeon).", "r²SCAN+rVV10 single points on the whole and its two parts in our DFT code, 2 runs (11 to 12 atoms): 22 to 28 s each on 16 vCPUs (AMD EPYC, Intel Xeon)."]}